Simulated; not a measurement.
{"formula": "CaAuO2", "space_group": "C2/m", "property": "electric field gradients and quadrupole couplings", "method": {"name": "r²SCAN", "program": "dft", "known_error": "These runs use's own PAW data, which differ from the ground state's."}, "notes": ["The gradients are for atoms at rest. Vzz is the tensor's principal value of largest size. A coupling is the size of eQVzz/h, for the isotope's tabulated quadrupole moment Q (Stone, IAEA, INDC(NDS)-0833, 2021). A site's number counts its element's sites in the structure's order.", "Spin–orbit coupling is left out, which can move the gradients at and beside Au. In our tests it moved some heavy elements' by next to nothing, and Bi's in Bi₂Se₃ by over half.", "The remaining notes are on the crystal's structure and ground state.", "In our tests on compounds of Rh, Ir, Pd, Pt or Au with oxygen or a halogen, the gap in r²SCAN was typically 30 to 50% narrower than HSE06's, which may itself be too wide."], "caution": "Some of these results are doubtful; see the notes after them.", "structure": {"cell": {"a": 6.838, "b": 9.552, "c": 3.443, "beta": 89.82}, "sites": [["Ca", "4e", 0.25, 0.25, 0], ["Au", "2c", 0, 0, 0.5], ["Au", "2d", 0, 0.5, 0.5], ["O", "4h", 0, 0.213, 0.5], ["O", "4i", 0.2497, 0, 0.8154]], "relaxed_in": "r²SCAN", "starting_structure": "a calculated one from the Alexandria database"}, "values": {"sites": {"Ca": {"Vzz_1e21_V_per_m2": 2.74, "asymmetry": 0.72, "isotope": "43Ca", "quadrupole_coupling_size_MHz": 2.71, "highest_NQR_line_MHz": 0.548}, "Au1": {"Vzz_1e21_V_per_m2": 13.7, "asymmetry": 0.47, "Vzz_axis": "at 90° to its shortest bond (to O)", "isotope": "197Au", "quadrupole_coupling_size_MHz": 181, "highest_NQR_line_MHz": 93.9}, "Au2": {"Vzz_1e21_V_per_m2": -40.3, "asymmetry": 0.33, "Vzz_axis": "towards a neighbouring O", "isotope": "197Au", "quadrupole_coupling_size_MHz": 533, "highest_NQR_line_MHz": 271}, "O1": {"Vzz_1e21_V_per_m2": 12.4, "asymmetry": 0.09, "isotope": "17O", "quadrupole_coupling_size_MHz": 7.67, "highest_NQR_line_MHz": 2.3}, "O2": {"Vzz_1e21_V_per_m2": -11.6, "asymmetry": 0.86, "isotope": "17O", "quadrupole_coupling_size_MHz": 7.19, "highest_NQR_line_MHz": 1.95}}}, "ground_state": {"method": "r²SCAN", "program": "dft", "energy_above_hull_meV_per_atom": 84, "magnetic_order": "none"}, "notes_on_the_results": {"notes": ["By Löwdin's projections in the DFT code, Au1's d orbitals hold 9.07 electrons, and dxy + dx²−y² − (dxz + dyz)/2 − dz² is −0.62, with z along the axis of Vzz; Au2's d orbitals hold 9.48 electrons, and dxy + dx²−y² − (dxz + dyz)/2 − dz² is +0.37, with z along the axis of Vzz. These counts move charge from anions to cations, so they compare only between sites with like neighbours, and to about 0.03 electron. A positive imbalance makes Vzz more positive, but uneven p orbitals, which aren't counted, often outweigh it.", "The gradient at Au1 and Au2 is less sure than the known error says. Those of linear gold(I) were 11 to 38% too small, and those of square-planar gold(III) up to 1.9 mm/s off, most of all where the measured one is near zero.", "Where the asymmetry is near 1, Vzz's sign and axis say little."]}, "run_times": {"this_property": ["r²SCAN single point with electric field gradients (8 atoms, 336 k-points): 21 s on 4 vCPUs (Intel Xeon).", "r²SCAN single point (8 atoms, 336 k-points): 19 s on 4 vCPUs (AMD EPYC).", "Together these used 2.7 vCPU-minutes."]}}